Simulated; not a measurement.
{"formula": "HoIr2", "space_group": "Fd-3m", "property": "relaxed structure and ground state", "method": {"name": "r²SCAN+D4", "program": "our DFT code", "in_general": "The crystal is relaxed with density functional theory in our DFT code, a plane-wave PAW code, using r²SCAN+D4, with spin. That is r²SCAN, a meta-GGA functional, with the D4 correction for dispersion forces. DFT starts from a learned potential's guess (PET-MAD or PET-OMat) where that lies near the starting structure, and from the starting structure too where the guess goes far. A few collinear magnetic orders are tried wherever a moment survives, and the relaxation keeps the starting symmetry unless such an order lowers it. All this is at 0 K, for perfectly ordered crystals, without zero-point energy, spin–orbit coupling or a Hubbard U. D4 adds an attraction between pairs of atoms, whose strength goes by their elements, their numbers of neighbours and their estimated charges, and a term for triples. For many elements the pairs' strength can change abruptly with the number of neighbours, which put steps of up to 40 meV per atom in the energies of their measured crystals as we scaled the cells. Such steps turned up with Be, Na, Mg, K, Ca, Cr, Mn, Fe, Co, Ni, Rb, Sr, Tc, Ru, Pd, In, Sn, Cs, Ba, Eu, Re, Os, Tl and Pb, though seldom with some of them. Smaller ones, of up to about 7 meV per atom, also turned up with some of the other elements, most often Mo and W.", "caveats": ["Holding 4f in the core leaves false steps in formation energy. Beyond La's own error against measurement, our sesquioxides in plain r²SCAN are bound too weakly by 0.4 eV for each Pr, 0.25 for Nd and 0.1 for Sm, and too strongly by up to 0.1 for Tb to Er and 0.2 for Tm.", "The steps are smaller in alloys. The energy above competing phases mostly cancels these steps. A frozen 4f shell overstates the lanthanides' contraction. In our r²SCAN tests against measured cells, insulators' volumes were typically 2% too large with Pr or Nd and 1 to 2% too small with Dy to Tm, against 0.5% too large with Y, La or Lu.", "Our PAW files hold the 4f electrons of Ho in the core, as those of a trivalent ion, so its 4f moments and levels are left out unless a method treats that shell by name."]}, "notes": ["Ho is calculated as trivalent, with its 4f electrons held in the core, so their moment and levels are left out. Its PAW file is pslibrary's, regenerated by Quantum ESPRESSO 7.5's atomic code with an added f projector that was set by agreement with VASP.", "Holding 4f in the core leaves false steps in formation energy. Beyond La's own error against measurement, our sesquioxides in plain r²SCAN are bound too weakly by 0.4 eV for each Pr, 0.25 for Nd and 0.1 for Sm, and too strongly by up to 0.1 for Tb to Er and 0.2 for Tm. Gd's and Lu's, with 4f in the valence, are 0.15 and 0.2 too weak on that scale. The steps are smaller in alloys. The energy above competing phases mostly cancels these steps. A frozen 4f shell overstates the lanthanides' contraction. In our r²SCAN tests against measured cells, insulators' volumes were typically 2% too large with Pr or Nd and 1 to 2% too small with Dy to Tm, against 0.5% too large with Y, La or Lu."], "structure": {"origin_choice": 2, "cell": {"a": 7.487}, "sites": [["Ho", "8a", 0.125, 0.125, 0.125], ["Ir", "16d", 0.5, 0.5, 0.5]], "relaxed_in": "r²SCAN+D4", "starting_structure": "a measured one from the Crystallography Open Database", "before_relaxation": {"space_group": "Fd-3m", "origin_choice": 2, "cell": {"a": 7.503}, "sites": [["Ho", "8a", 0.125, 0.125, 0.125], ["Ir", "16d", 0.5, 0.5, 0.5]]}}, "values": {"volume_Å3_per_atom": 17.49, "density_g_per_cm3": 17.39, "formation_energy_eV_per_atom": -0.906, "band_gap_eV": 0.0, "magnetic_order_without_4f_moments": "none"}, "measured": ["Measured at an unlisted temperature: a = 7.503 Å (Felcher and Koehler, Physical Review 131, 1518, 1963; COD 1523599). The relaxed volume is 0.6% smaller."], "notes_on_the_results": {"notes": ["Relaxed HoIr₂: space group Fd-3m, 6 atoms in the primitive cell, 17.49 Å³ per atom, 17.39 g/cm³", "Neighbours: Ho has 12 Ir at 3.10 Å and 4 Ho at 3.24 Å. Ir has 6 Ir at 2.65 Å and 6 Ho at 3.10 Å [icosahedron].", "Formation energy: −0.906 eV per atom, from hcp Ho (space group P6_3/mmc, with weak ferromagnetic 5d moments in r²SCAN+D4) and fcc Ir (space group Fm-3m).", "Magnetism: no moments. No lower state came from starting with parallel spins. Ho's 4f moment is left out, since its 4f electrons are held in the core.", "Band gap (r²SCAN+D4): none, so it is a metal. The density of states at the Fermi level, averaged over about 0.1 eV, is 0.51 per eV per atom."]}, "run_times": {"this_calculation": ["Our DFT code, r²SCAN+D4 single point, 5 runs (6 atoms): from 7 s (7×7×7 k-mesh, light settings) to 10 s (1,024 k-points) on 4 vCPUs (Intel Xeon), summing to 45 s.", "Our DFT code, r²SCAN+D4 relaxation (6 atoms, 7×7×7 k-mesh, 5 steps): 12 s on 4 vCPUs (Intel Xeon).", "Our DFT code, r²SCAN+D4 single point with band energies (6 atoms, 432 k-points, bands at 83 k-points): 12 s on 4 vCPUs (Intel Xeon).", "Together these used 4.6 vCPU-minutes."]}}